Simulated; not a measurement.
{"formula": "CsNa3Sr4Cl12", "space_group": "Im-3", "property": "relaxed structure and formation energy", "method": {"name": "r²SCAN+rVV10", "program": "dft"}, "notes": ["A learned potential took the relaxation's first steps, and DFT finished it. No distortion of lower symmetry was looked for, except any that an order of spins or orbitals brings, so the crystal may be unstable against one.", "The hull is built from a list of measured and predicted phases of these elements, in the same method. Most of those were relaxed by a learned potential and then loosely by DFT, which in a few left the potential's cell as it was.", "The formation energy is relative to bcc Cs, bcc Na, fcc Sr (ferromagnetic in r²SCAN+rVV10, unlike the real metal; the moments lower that metal by about 8 meV per Sr atom) and Cl₂ molecules.", "Our list of phases has no other structure of this formula, so none was compared.", "The gap of a halide in r²SCAN+rVV10 is typically 25 to 35% too narrow, by our tests."], "structure": {"cell": {"a": 10.655}, "sites": [["Cs", "2a", 0, 0, 0], ["Na", "6b", 0, 0.5, 0.5], ["Sr", "8c", 0.25, 0.25, 0.25], ["Cl", "24g", 0, 0.1734, 0.3109]], "relaxed_in": "r²SCAN+rVV10", "before_relaxation": {"source": "a calculated one from the Alexandria database", "space_group": "Im-3", "cell": {"a": 10.83}, "sites": [["Cs", "2a", 0, 0, 0], ["Na", "6b", 0, 0.5, 0.5], ["Sr", "8c", 0.25, 0.25, 0.25], ["Cl", "24g", 0, 0.1741, 0.3102]]}}, "values": {"formation_energy_eV_per_atom": -2.572, "energy_above_hull_meV_per_atom": 74, "cohesive_energy_eV_per_atom": 3.96, "band_gap_eV": 5.79, "gap_is_direct": false, "least_direct_gap_eV": 5.84, "density_g_per_cm3": 2.68, "volume_Å3_per_atom": 30.24, "magnetic_order": "none", "dimensions_of_bonding": 3, "is_polar": false, "nearest_neighbours_Å": {"Na–Cl": 2.73, "Sr–Cl": 2.86, "Cs–Cl": 3.79}, "neighbours": {"Cs": "12 Cl at 3.79 Å [CsCl₁₂ icosahedron]", "Na": "4 Cl at 2.73 Å [NaCl₄ square, angles 85 to 95°]", "Sr": "6 Cl at 2.86 Å [SrCl₆ octahedron]", "Cl": "1 Na at 2.73 Å, 2 Sr at 2.86 Å and 1 Cs at 3.79 Å"}, "lowest_mixture_of_other_formulas": [{"formula": "CsSr2Cl5", "space_group": "P2_1/c", "share_of_atoms": 0.4, "formation_energy_eV_per_atom": -2.806, "structure_is_by_analogy": true}, {"formula": "NaCl", "space_group": "Fm-3m", "share_of_atoms": 0.3, "formation_energy_eV_per_atom": -2.147, "structure_is_from": "the Materials Project"}, {"formula": "SrCl2", "space_group": "Pnma", "share_of_atoms": 0.3, "formation_energy_eV_per_atom": -2.932, "structure_is_by_analogy": true}], "energy_above_that_mixture_meV_per_atom": 74}, "notes_on_the_results": {"notes": ["Through its 4 Cl, Na shares corners with 8 Sr. Through its 6 Cl, Sr shares corners with 6 Na and 6 Sr (Sr–Cl–Sr 137°). That count leaves out Cs.", "The SrCl₂ in the mixture lies 9 meV per atom below a measured form, which is in space group Fm-3m (COD 1541509).", "No moments survive from a start with parallel spins.", "The band gap is indirect, from H to Γ. The least direct gap lies at Γ."], "on_the_method": {"known_error": "On compounds with a large volume per atom in our tests, it missed measured formation enthalpies by 0.06 eV per atom and volumes by 1.7% on average. Its competing phases and elements may have used any of our builds. Put on one zero, their energies agreed within 0.13 meV per atom in nine of ten, but about one magnetic run in fifty ended in another state."}}, "run_times": {"relaxation_and_ground_state": ["The learned potential PET-MAD, first guess at the structure, which DFT may not use (20 atoms): 11 s on 4 vCPUs (Intel Xeon).", "r²SCAN+rVV10 single point, 2 runs (20 atoms): 21 s (3×3×3 k-mesh, spin-polarised) and 22 s (4×4×4 k-mesh) on 4 vCPUs (Intel Xeon).", "r²SCAN+rVV10 relaxation (20 atoms, 3×3×3 k-mesh, 5 steps): 11 s on 16 vCPUs (Intel Xeon).", "r²SCAN+rVV10 single point with band energies, 2 runs (20 atoms, 3×3×3 k-mesh): 10 s (bands at 25 k-points) and 24 s (bands at 14 k-points) on 16 vCPUs (Intel Xeon).", "Together these used 16 vCPU-minutes."]}}